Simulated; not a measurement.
{"formula": "LiMgInMo3O12", "space_group": "P-1", "property": "elastic stiffness", "method": {"name": "r²SCAN, from the stresses under strains of about 1% with the atoms relaxed, at 0 K", "program": "dft", "known_error": "In our tests of r²SCAN on semiconductors and insulators without moments, the bulk modulus was typically 6% from the measured one (167 crystals), and the shear modulus 4%, mostly too high (57)."}, "notes": ["The constants are the independent ones, in Voigt's notation, with x along a and y in the plane of a and b.", "The first three moduli are a polycrystal's, as Hill's means of Reuss's and Voigt's bounds, and they give the sound speeds and the Debye temperature. The hydrostatic bulk modulus is a single crystal's, in the limit of zero pressure. The minimum conductivity is Cahill's estimate of what vibrations alone would carry in the same solid fully disordered, at high temperature, and isn't the crystal's.", "An elastically stable crystal can still have unstable vibrations.", "The remaining notes are on the crystal's structure and ground state.", "In a wide-gap oxide of Ti, V, Nb, Ta, Mo or W, the gap in r²SCAN is typically 0 to 15% below the measured edge of absorption, by our tests."], "structure": {"cell": {"a": 6.988, "b": 8.45, "c": 9.759, "alpha": 96.18, "beta": 106.52, "gamma": 101.67}, "sites": [["Li", "2i", 0.0411, 0.1075, 0.3004], ["Mg", "2i", 0.4609, 0.3058, 0.5061], ["In", "2i", 0.2459, 0.6979, 0.9045], ["Mo", "2i", 0.017, 0.2995, 0.617], ["Mo", "2i", 0.3018, 0.3973, 0.1659], ["Mo", "2i", 0.4943, 0.0072, 0.2486], ["O", "2i", 0.002, 0.1244, 0.695], ["O", "2i", 0.0582, 0.2667, 0.1469], ["O", "2i", 0.1492, 0.2804, 0.4863], ["O", "2i", 0.1506, 0.4762, 0.7565], ["O", "2i", 0.2353, 0.6873, 0.4689], ["O", "2i", 0.2492, 0.5629, 0.0814], ["O", "2i", 0.267, 0.8755, 0.7614], ["O", "2i", 0.3393, 0.9051, 0.074], ["O", "2i", 0.3623, 0.1406, 0.3163], ["O", "2i", 0.4397, 0.2971, 0.0734], ["O", "2i", 0.4448, 0.4752, 0.351], ["O", "2i", 0.4568, 0.136, 0.6398]], "relaxed_in": "r²SCAN", "starting_structure": "a calculated one from the Materials Project"}, "values": {"bulk_modulus_GPa": 65.6, "shear_modulus_GPa": 29.5, "young_modulus_GPa": 76.9, "poisson_ratio": 0.3, "elastically_stable": true, "elastic_constants_GPa": {"C11": 135, "C12": 41.7, "C13": 33.0, "C22": 109, "C23": 54.9, "C33": 97.9, "C44": 37.5, "C55": 21.4, "C66": 25.7, "C14": 4.2, "C15": 3.3, "C16": 3.0, "C24": 4.6, "C25": -3.2, "C26": 3.2, "C34": 10.9, "C35": -3.9, "C36": 2.6, "C45": -2.7, "C46": -0.2, "C56": -1.5}, "density_g_per_cm3": 3.9, "hydrostatic_bulk_modulus_GPa": 64.4, "bulk_modulus_bounds_GPa": [64.4, 66.7], "shear_modulus_bounds_GPa": [27.9, 31.0], "universal_anisotropy_index": 0.6, "bulk_over_shear_modulus": 2.23, "young_moduli_along_x_y_z_GPa": [115, 73.3, 66.9], "linear_compressibilities_along_x_y_z_per_TPa": [4.58, 4.26, 6.68], "longitudinal_sound_speed_km_per_s": 5.18, "transverse_sound_speed_km_per_s": 2.75, "mean_sound_speed_km_per_s": 3.07, "debye_temperature_K": 372, "minimum_lattice_thermal_conductivity_W_per_m_K": 0.99}, "ground_state": {"method": "r²SCAN", "program": "dft", "energy_above_hull_meV_per_atom": 0, "magnetic_order": "none"}, "run_times": {"this_property": ["r²SCAN relaxation in a fixed cell for the elastic constants, 13 runs (36 atoms, 45 k-points): from 30 s (6 steps) to 52 s (7 steps) on 16 vCPUs (AMD EPYC), summing to 9.2 min."]}}